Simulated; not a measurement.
{"step": "CH3CH2OH* → CH2CH2OH* + H*", "covered_by": "(Cp)*, 3 in the cell, or 1.9 a nm²", "abbreviations": {"Cp": "cyclopentadienyl, C5H5"}, "face": "Ru(0001)", "about": "Part of a network of reactions for the thermal atomic layer deposition of Ru on itself. The slab was cut from the crystal at rev-vdW-DF2's lattice (a = 2.711, c = 4.276 Å), and is 6.4 Å thick, with its lowest 50% of atoms held. In rev-vdW-DF2's tests of this slab with Cl, CO and an adatom, a finer k-mesh than the energies' moved an energy of adsorption by up to 0.01 eV (0.5%), a wider cell (where the site was the same) by 0.01 eV (0.6%), and more held layers by 0.07 eV (3.3%), where the percentages are of those energies' mean size.", "method": "Plane-wave PAW DFT in our DFT code. rev-vdW-DF2 made the structures and vibrations, from starts that learned potentials proposed, and r²SCAN+rVV10, optB88-vdW and RPBE are single points on those structures. optB88-vdW is close kin to rev-vdW-DF2, so their agreement shows little. RPBE has no dispersion, so it binds large fragments too weakly, to the slab and to each other. A star marks what is adsorbed. Energies are electronic, with no zero-point energy unless they say so. PET-MAD ran with D3 dispersion. The slab is Ru100, with its lowest 50 atoms held, in a cell of 1.59 nm² by 22.5 Å, with a dipole correction. Its k-mesh is 2×2 shifted for structures and 3×3 shifted for energies, which are extrapolated from a Gaussian smearing of 0.2 eV. Each energy had a search for lower electronic states. rev-vdW-DF2's also tested for a magnet, and the other methods have spin only where it found one. In a bond or a structure the slab's atoms are marked (s) and the layer's (l), and z is from the slab's highest atom under the layer alone. Atoms count as bonded within 1.22 times the sum of their covalent radii plus 0.1 Å, and hollows of different stacking aren't told apart. Wavenumbers are with the slab held still, so by the reduced mass the stretch of a bond to one of its atoms is too low, by up to about half where that atom is much the lighter. The layer is held still too, so the stretch of a heavy atom's bond to one of its light atoms can be several times too low. The layer's copies are spectators, and whatever the equation names is added to them. Every structure has that same count, which stay whole on the slab but are arranged anew, and its energy is taken against the layer alone, as its own search arranged it, which needn't be the lowest way. What is added can squeeze the spectators into the rest of a small cell, which can cost more than on a wide face at this coverage. Only a metal atom that is added, bare or in a complex, may bond to spectators, and not if one of its ligands is their like. Any other bond to one counts as another species, and so as another step. Whether such a layer would form, or last at a process's temperature, isn't tested here. Each reactant and product is at its lowest found, in a cell of its own with the whole layer.", "the_layer_alone_in_rev-vdW-DF2": {"copies_by_their_bonds": {"C to 1 Ru (×5)": 3}}, "search": "The learned potential PET-MAD began 18 scans and 40 guesses with the bonds half made, tried tops in 112 further arrangements of the spectators, and refined the lowest. DFT tried 3 of its lowest paths, and a lower one may exist. Moves between sites, of the spectators too, are taken to be faster than the step.", "known_errors": ["Against 15 barriers of small molecules on Ru, Rh, Ir and NiAl, derived from measurements (three are those of functionals that match molecular beams, one of them RPBE), the mean absolute error was 0.41 eV (46% of the mean size) in rev-vdW-DF2, 0.50 (55%) in r²SCAN+rVV10, 0.35 (39%) in optB88-vdW and 0.16 (18%) in RPBE. On average rev-vdW-DF2 put the 7 from the gas 0.56 eV (77%) too low, the 5 splittings on the surface 0.29 eV (31%) too low and the 3 recombinations 0.28 eV (22%) too high. In rev-vdW-DF2, 29 differences between them of over 0.2 eV (0.87 on average) were 58% off, and 86% had the right sign. So rev-vdW-DF2 missed our pass mark (0.2 eV and 25%, with differences under 50% off and 85% right in sign). RPBE met it. Trends between faces are barely tested. No measured case had a halogen, a precursor or a large ligand, or was on Mo or a silicide.", "That check is of clean faces. Among spectators only two values were checked, water's binding among O on Ru and CO's barrier to burning among O on Rh (with 0.44 of a layer, against the measured 0.5), and the mean absolute error was 0.18 eV (20% of the mean size) in rev-vdW-DF2, 0.33 (37%) in r²SCAN+rVV10, 0.18 (21%) in optB88-vdW and 0.27 (30%) in RPBE. These are too few for a pass.", "A lower arrangement may exist. A fragment that is no step's reactant has seldom had such a start.", "Of 161 random states and tops on covered faces, a search twice as long from another seed found one lower by over 0.1 eV for 29 (18%), by 1.12 eV at most, and only a higher one for 25. It found one for 1 of the 2 that had none.", "In 14 random cases with no spin in the narrower cells, VASP's r²SCAN+rVV10 gave the saddles' heights over their two ends within 0.008 eV of this program's on average (1.0% of their mean size), and 0.04 eV at worst."], "outcome": "The top is a saddle that was converged on DFT's forces, with a negative curvature along its mode. DFT relaxations from its two sides gave the structures before and after it. Those could stop at 0.05 eV/Å, so either may be a shelf and no true minimum.", "top_above_the_reactants_eV": {"covered": {"rev-vdW-DF2": 0.73, "r²SCAN+rVV10": 0.7, "optB88-vdW": 0.86, "RPBE": 1.03, "range": "0.33 eV, 40% of their mean size (0.16 eV without RPBE)"}, "clean": {"rev-vdW-DF2": 0.59, "r²SCAN+rVV10": 0.56, "optB88-vdW": 0.7, "RPBE": 0.87}}, "top_above_the_free_molecule_eV": {"covered": {"rev-vdW-DF2": 0.05, "r²SCAN+rVV10": -0.15, "optB88-vdW": 0.1, "RPBE": 1.35, "range": "1.50 eV, 364% of their mean size (0.25 eV without RPBE)", "signs": "differ"}, "clean": {"rev-vdW-DF2": -0.24, "r²SCAN+rVV10": -0.45, "optB88-vdW": -0.17, "RPBE": 0.84}}, "top_above_the_products_eV": {"covered": {"rev-vdW-DF2": 0.95, "r²SCAN+rVV10": 1.05, "optB88-vdW": 0.92, "RPBE": 0.88, "range": "0.17 eV, 18% of their mean size (0.13 eV without RPBE)"}, "clean": {"rev-vdW-DF2": 0.85, "r²SCAN+rVV10": 0.95, "optB88-vdW": 0.81, "RPBE": 0.74}}, "reaction_energy_eV": {"covered": {"rev-vdW-DF2": -0.22, "r²SCAN+rVV10": -0.35, "optB88-vdW": -0.06, "RPBE": 0.15, "range": "0.50 eV, 256% of their mean size (0.29 eV without RPBE)", "signs": "differ, but only by RPBE's"}, "clean": {"rev-vdW-DF2": -0.26, "r²SCAN+rVV10": -0.38, "optB88-vdW": -0.11, "RPBE": 0.13}}, "rise_of_the_top_from_the_clean_face_eV": {"rev-vdW-DF2": 0.29, "r²SCAN+rVV10": 0.31, "optB88-vdW": 0.28, "RPBE": 0.51, "range": "0.23 eV, 66% of their mean size (0.03 eV without RPBE)", "signs": "agree"}, "rates": {"about": "By transition-state theory, at kT/h over the highest in free energy of the top and the two sides, with no tunnelling, diffusion or count of equivalent paths. Where two fragments meet, a constant is per site, and is to be multiplied by both coverages. The adsorbate's atoms vibrate harmonically on a rigid slab, with imaginary modes and those under 50 cm⁻¹ raised to that, which understates the entropy of what is loosely bound. They leave out the layer's own vibrations and the entropy of its arrangements.", "°C": [200, 300, 400], "forward": {"rev-vdW-DF2_zero_point_change_to_the_top_eV": -0.16, "rev-vdW-DF2_prefactor_over_the_top_at_300_°C_per_s": "8.4e+11", "log10_rate_constant_per_s": {"rev-vdW-DF2": [5.8, 6.9, 7.7], "r²SCAN+rVV10": [6.1, 7.2, 7.9], "optB88-vdW": [4.5, 5.8, 6.8], "RPBE": [2.7, 4.3, 5.5], "range": [3.4, 2.9, 2.4], "range_without_RPBE": [1.6, 1.4, 1.1]}}, "backward": {"rev-vdW-DF2_zero_point_change_to_the_top_eV": 0.0, "rev-vdW-DF2_prefactor_over_the_top_at_300_°C_per_s": "1.3e+13", "log10_rate_constant_per_s": {"rev-vdW-DF2": [2.9, 4.7, 6.0], "r²SCAN+rVV10": [1.8, 3.9, 5.3], "optB88-vdW": [3.2, 5.0, 6.3], "RPBE": [3.7, 5.4, 6.6], "range": [1.9, 1.5, 1.3], "range_without_RPBE": [1.4, 1.1, 1.0]}}, "from_the_gas": {"about": "Of an ideal gas that is trapped at every collision, and then either leaves or takes this step, on 15 sites a nm². It assumes a free way to where the path begins, which may be a ready hole in the layer, so the real chance may be orders of magnitude lower.", "collisions_per_site_and_s_at_10_Pa": [12000.0, 11000.0, 10000.0], "log10_chance_per_collision_if_the_way_in_is_free": {"rev-vdW-DF2": [-4.1, -4.2, -4.1], "r²SCAN+rVV10": [-2.1, -2.4, -2.7], "optB88-vdW": [-4.7, -4.6, -4.5], "RPBE": [-18.0, -15.6, -13.9], "range": [15.9, 13.2, 11.2], "range_without_RPBE": [2.6, 2.2, 1.8]}}}, "in_rev-vdW-DF2": {"apart": {"CH3CH2OH*": "O to 1 Ru", "CH2CH2OH*": "C to 2 Ru; H to 1 Ru; O to 1 Ru", "H*": "H to 3 Ru"}, "along_the_path": {"before": {"eV_against_the_top_on_the_structures_mesh": -0.75, "parting_C1–H2_Å": 1.11, "bonded": "O to 1 Ru"}, "top": {"eV_against_the_top_on_the_structures_mesh": 0.0, "parting_C1–H2_Å": 1.52, "bonded": "C to 1 Ru; H to 1 Ru; O to 1 Ru"}, "after": {"eV_against_the_top_on_the_structures_mesh": -0.63, "parting_C1–H2_Å": 2.54, "bonded": "C to 1 Ru; H to 3 Ru; O to 1 Ru"}}, "at_the_top": {"bonds_to_the_slab_Å": {"C1–Ru(s)": [2.33], "H2–Ru(s)": [1.7], "O8–Ru(s)": [2.28]}, "own_bonds_Å": {"C1–H3": 1.1, "C1–H4": 1.1, "C1–C5": 1.5, "C5–H6": 1.11, "C5–H7": 1.11, "C5–O8": 1.46, "O8–H9": 0.98}, "bader_charge_e": -0.2, "bader_charges_e": {"C1": -0.15, "H2": -0.03, "H3": 0.04, "H4": 0.0, "C5": 0.44, "H6": 0.01, "H7": 0.0, "O8": -1.05, "H9": 0.54}, "work_function_eV": {"the_layer_alone": 3.97, "with_it": 3.68}, "wavenumbers_cm-1": "964i 99 128 144 215 251 323 370 480 547 651 843 946 1012 1043 1139 1194 1233 1352 1386 1421 1708 2806 2899 2931 3014 3430", "to_the_nearest_spectators_Å": ["H3–H(l) 2.01", "H7–H(l) 2.34", "O8–H(l) 2.72"], "structure_Å": "C1 0.00 0.00 2.31; H2 1.05 0.38 1.27; H3 -1.03 0.37 2.37; H4 0.62 0.63 2.97; C5 0.04 -1.45 2.72; H6 0.08 -1.56 3.82; H7 -0.85 -1.98 2.33; O8 1.24 -2.08 2.19; H9 1.15 -3.06 2.27; Ru(s) -0.06 0.23 -0.01; Ru(s) 1.31 -2.11 -0.09; H(l) -2.05 2.10 2.57; H(l) -2.13 -3.92 2.59; H(l) 3.32 -0.34 2.32"}}, "notes": ["Some of the clean face's values are from a cell of another width.", "In RPBE the reactant lies above the free molecule at this structure, so barriers and rates from that state mean little there."], "doubts": ["The barrier to getting through the layer from the gas has no estimate here, and may be what limits this step."], "run_times": ["a search for a fragment's layers with the learned potential PET-MAD (180 atoms): 3,117 s on 16 vCPUs (AMD EPYC).", "anneals by molecular dynamics, and relaxations with a learned potential, and not DFT (130 atoms): 112 s on one shared H100.", "relaxations with a learned potential, and not DFT (130 atoms): 1 s on one shared H100.", "rev-vdW-DF2 relaxation of a slab in our DFT code, 4 runs (130 atoms): 353 to 556 s each on 16 vCPUs (AMD EPYC).", "rev-vdW-DF2 single point on a slab in our DFT code, with a search for lower electronic states, 4 runs (130 to 139 atoms): 76 to 1,208 s each on 16 vCPUs (AMD EPYC, Intel Xeon).", "a search for a fragment's poses with the learned potential PET-MAD (109 atoms): 677 s on 16 vCPUs (AMD EPYC).", "a search for a step's saddles with the learned potential PET-MAD, 2 runs (109 to 139 atoms): 1,045 to 2,161 s each on 16 vCPUs (Intel Xeon).", "a search for a fragment's poses among spectators with the learned potential PET-MAD (139 atoms): 700 s on 16 vCPUs (AMD EPYC).", "rev-vdW-DF2 search for a saddle and its ends in our DFT code, with the learned potential PET-MAD choosing the steps (139 atoms): 1,709 s on 16 vCPUs (AMD EPYC).", "r²SCAN+rVV10 single point on a slab in our DFT code, with a search for lower electronic states, 2 runs (130 to 139 atoms): 291 to 433 s each on 16 vCPUs (AMD EPYC).", "optB88-vdW single point on a slab in our DFT code, with a search for lower electronic states, 2 runs (130 to 139 atoms): 132 to 363 s each on 16 vCPUs (AMD EPYC, Intel Xeon).", "RPBE single point on a slab in our DFT code, with a search for lower electronic states, 2 runs (130 to 139 atoms): 126 to 266 s each on 16 vCPUs (AMD EPYC, Intel Xeon).", "rev-vdW-DF2 force constants of an adsorbate by finite differences in our DFT code, 2 runs (139 atoms): 747 to 3,642 s each on 16 vCPUs (AMD EPYC, Intel Xeon)."]}